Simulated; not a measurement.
{"formula": "Ag2ZnSbS4", "space_group": "I-4", "property": "electric field gradients and quadrupole couplings", "method": {"name": "r²SCAN", "program": "dft", "known_error": "In our tests on 74 crystals, none a known magnet or with a U, 83 quadrupole couplings lay typically 10% from the measured ones, but small ones can be far off, and in four salts with nearly degenerate d orbitals Fe's Mössbauer splittings were mostly 1.6 to 3 times too large."}, "notes": ["The gradients are for atoms at rest. Vzz is the tensor's principal value of largest size. A coupling is the size of eQVzz/h, for the isotope's tabulated quadrupole moment Q (Stone, IAEA, INDC(NDS)-0833, 2021). A site's number counts its element's sites in the structure's order.", "Spin–orbit coupling is left out, which can move the gradients at and beside Sb. In our tests it moved some heavy elements' by next to nothing, and Bi's in Bi₂Se₃ by over half.", "The gradients are those of the magnetic state, whose order, uneven filling of the orbitals or slight distortion can give a site a gradient or an asymmetry that the structure's symmetry forbids. Where it makes a site's atoms differ, the largest is given. An NQR line leaves out the hyperfine field of that order, which would split it."], "caution": "Some of these results are doubtful; see the notes after them.", "values": {"sites": {"Ag1": {"Vzz_1e21_V_per_m2": 2.52, "asymmetry": 0.0}, "Ag2": {"Vzz_1e21_V_per_m2": 3.04, "asymmetry": 0.0}, "Zn": {"Vzz_1e21_V_per_m2": -0.03}, "Sb": {"Vzz_1e21_V_per_m2": -1.16, "asymmetry": 0.0, "Vzz_axis": "along c", "isotope": "121Sb", "quadrupole_coupling_size_MHz": 15.2, "highest_NQR_line_MHz": 4.56}, "S": {"Vzz_1e21_V_per_m2": 10.5, "asymmetry": 0.37, "isotope": "33S", "quadrupole_coupling_size_MHz": 17.7, "highest_NQR_line_MHz": 9.03}}}, "structure": {"cell": {"a": 5.835, "c": 11.122}, "sites": [["Ag", "2a", 0, 0, 0], ["Ag", "2c", 0, 0.5, 0.25], ["Zn", "2b", 0, 0, 0.5], ["Sb", "2d", 0, 0.5, 0.75], ["S", "8g", 0.2333, 0.236, 0.6179]], "relaxed_in": "r²SCAN", "starting_structure": "a calculated one from the Alexandria database"}, "ground_state": {"method": "r²SCAN", "program": "dft", "energy_above_hull_meV_per_atom": 104, "magnetic_order": "ferromagnetic", "kind_of_order_is_decided_in_this_method": false}, "notes_on_the_results": {"notes": ["By Löwdin's projections, Sb's p orbital along the axis of Vzz holds 0.79 electrons, and the two across it 0.78 each on average. These counts move charge from anions to cations, so they compare only between sites with like neighbours, and to about 0.03 electron. In our tests an imbalance of under 0.2 electron followed the gradient poorly.", "At Ag1, Ag2, Zn and S, a coarser mesh of k-points may change the gradient by up to a quarter, or by 0.04 × 10²¹ V/m² where it is small.", "At Zn the asymmetry comes out as 0.00, and 67Zn's coupling and highest NQR line as 0.075 and 0.023 MHz. Only Vzz is given as a value, and it shows only that the gradient is near zero, since in a metal so small a one may be mostly the k-mesh's noise.", "The remaining notes are on the crystal's structure and ground state.", "The magnetic order is undecided, since no order with opposed spins was tried. DFT often gives a metal weak moments that the real one lacks, so this one's may not be real."]}, "run_times": {"this_property": ["r²SCAN single point with electric field gradients, 2 runs (8 atoms, spin-polarised): 55 s (972 k-points) and 1.7 min (2,000 k-points) on 16 vCPUs (AMD EPYC).", "r²SCAN single point (8 atoms, 432 k-points, spin-polarised): 31 s on 16 vCPUs (AMD EPYC).", "Together these used 50 vCPU-minutes."]}}